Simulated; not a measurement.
{"material": "amorphous Si₀.₇Mg₀.₃O₁.₇ on SiGe", "family": "amorphous insulators on silicon, germanium and other cubic channels", "design": {"channel": "SiGe", "host": "Si", "guest": "Mg", "share": 0.3, "nitrogen": 0}, "what": "one cell of amorphous Si₀.₇Mg₀.₃O₁.₇", "formula": "Mg13O75Si31", "method": "Quenched from the melt with the learned potential PET-MAD, which also gave the vibrations, and relaxed with its cell in r²SCAN (our DFT code). The gap with vibrations is from one snapshot, so its difference from the gap at rest is noisy. A gap is at Γ. It passes over one filled level for every 20 anions, and up to as many empty ones that are spread over fewer than ten atoms. The optical permittivity is from r²SCAN in VASP.", "check_against_measurements": {"summary": "This method failed its check, against internal photoemission from one group on 12 channels and photoemission from seven groups on silicon. Between channels, a change in the insulator's conduction edge over the channel's valence edge was 0.68 eV off (root mean square), where 0.5 was allowed and predicting no change gives 0.70. A change of insulator was 0.69 eV off for electrons, against 0.64, and 0.87 for holes, against 0.92. Without silica, both were about twice as far off as predicting no change. Against internal photoemission, the conduction edges of insulators other than silica lay 0.5 eV too low on silicon, on average, and 0.5 eV too high on germanium. Barriers for holes were 0.7 eV too high on average, and Al₂O₃'s and HfO₂'s on silicon 0.9 to 2.3 eV too high. Nine of the alloy channels weren't compared, SiGe among them. The channel's gap, which the barrier for electrons subtracts, is unchecked, as are the density, the permittivity and the bonds.", "properties": {}}, "caveats": ["By our own rule, a cell is partly crystallised if its cations' strongest Bragg peak is over half a perfect crystal's. Glassy ones have 0.15 to 0.4 of it, and some lie between.", "The hybrid's gaps of these glasses can miss those of real films by about 2 eV either way. Silica's is 9.9 eV against a measured 8.9 (Afanas'ev and Stesmans, 2000)."], "quench_ps": 13.8, "partly_crystallised": false, "density_g_cm3": 2.338, "optical_permittivity_zz": 2.221, "gap_ev": {"r2scan": 4.66, "hse06": 5.754, "dielectric_dependent_pbe0": 8.531, "dielectric_dependent_pbe0_with_vibrations": 8.259}, "cations": {"Mg": {"anions_around": 4.231, "median_bond_angstrom": 2.013}, "Si": {"anions_around": 4.032, "median_bond_angstrom": 1.622}}, "largest_force_left_ev_angstrom": 0.037, "structure_from_learned_potential": {"lattice_angstrom": [[11.934, 0.0, 0.0], [0.0, 11.934, 0.0], [0.0, 0.0, 11.934]], "sites_fractional": [["O", 0.6758, 0.1596, 0.4643], ["Si", 0.8042, 0.1756, 0.4132], ["Si", 0.9782, 0.0002, 0.4889], ["Mg", 0.583, 0.1385, 0.3107], ["Si", 0.4081, 0.132, 0.1216], ["O", 0.9495, 0.4612, 0.9333], ["O", 0.7935, 0.2496, 0.2866], ["O", 0.7346, 0.3369, 0.1044], ["O", 0.7377, 0.2561, 0.9043], ["Si", 0.7801, 0.8042, 0.1519], ["O", 0.5817, 0.2963, 0.2721], ["Si", 0.6993, 0.3425, 0.2385], ["O", 0.7958, 0.0551, 0.9729], ["O", 0.7179, 0.2106, 0.6798], ["Si", 0.4744, 0.6016, 0.0926], ["Si", 0.571, 0.7191, 0.4376], ["O", 0.3405, 0.3581, 0.9165], ["Mg", 0.1697, 0.6726, 0.6179], ["O", 0.8918, 0.5126, 0.4782], ["Si", 0.2944, 0.4902, 0.5663], ["O", 0.2646, 0.9848, 0.4026], ["O", 0.9612, 0.3771, 0.3], ["O", 0.66, 0.469, 0.6037], ["O", 0.5289, 0.0813, 0.1547], ["O", 0.5106, 0.1432, 0.612], ["O", 0.6222, 0.8392, 0.4699], ["Si", 0.6483, 0.1313, 0.6033], ["O", 0.2644, 0.7964, 0.6773], ["Si", 0.0746, 0.437, 0.2401], ["O", 0.4305, 0.4867, 0.5839], ["O", 0.1778, 0.3731, 0.3037], ["O", 0.5693, 0.656, 0.5581], ["Si", 0.5475, 0.539, 0.6251], ["O", 0.7347, 0.4703, 0.2708], ["O", 0.8119, 0.8191, 0.0069], ["O", 0.3279, 0.0981, 0.2279], ["O", 0.9893, 0.9572, 0.3606], ["O", 0.4776, 0.0402, 0.3907], ["Mg", 0.2679, 0.1992, 0.9107], ["Si", 0.8557, 0.9387, 0.937], ["O", 0.9286, 0.2518, 0.0094], ["O", 0.9302, 0.1419, 0.8285], ["Si", 0.2101, 0.0782, 0.4845], ["Si", 0.1717, 0.3231, 0.431], ["Si", 0.8475, 0.5078, 0.8562], ["O", 0.4614, 0.775, 0.7806], ["Mg", 0.7689, 0.3499, 0.6351], ["Mg", 0.1404, 0.8691, 0.7608], ["Si", 0.6864, 0.3592, 0.9791], ["O", 0.6014, 0.5841, 0.139], ["O", 0.4129, 0.6902, 0.1714], ["O", 0.0547, 0.3598, 0.4908], ["O", 0.0555, 0.3751, 0.115], ["Mg", 0.7973, 0.5682, 0.5917], ["O", 0.5369, 0.5714, 0.7589], ["O", 0.1242, 0.122, 0.956], ["Si", 0.6947, 0.5951, 0.2375], ["Mg", 0.5251, 0.9155, 0.1337], ["O", 0.213, 0.915, 0.0562], ["O", 0.8322, 0.724, 0.6095], ["O", 0.0376, 0.7581, 0.7069], ["O", 0.6521, 0.729, 0.8669], ["Mg", 0.9273, 0.2505, 0.1821], ["Mg", 0.7499, 0.8667, 0.5743], ["O", 0.4461, 0.7272, 0.3875], ["Si", 0.3235, 0.9382, 0.9864], ["Si", 0.3931, 0.1037, 0.6713], ["O", 0.6593, 0.8473, 0.17], ["O", 0.2705, 0.3662, 0.5121], ["O", 0.297, 0.1161, 0.5776], ["O", 0.44, 0.8799, 0.0074], ["O", 0.2381, 0.751, 0.3041], ["O", 0.9886, 0.9605, 0.9446], ["Si", 0.9621, 0.7674, 0.5944], ["O", 0.8184, 0.873, 0.8215], ["Si", 0.3684, 0.0046, 0.3192], ["Mg", 0.2333, 0.4259, 0.8202], ["O", 0.1227, 0.3367, 0.8978], ["O", 0.4774, 0.6392, 0.9617], ["O", 0.9741, 0.0866, 0.1817], ["O", 0.7331, 0.4736, 0.9234], ["O", 0.2933, 0.9125, 0.8502], ["Si", 0.5278, 0.6764, 0.8433], ["O", 0.3553, 0.1566, 0.7837], ["Mg", 0.0959, 0.0168, 0.0837], ["Mg", 0.5262, 0.9591, 0.5276], ["O", 0.0764, 0.5663, 0.2504], ["Si", 0.8436, 0.178, 0.9258], ["O", 0.0969, 0.0184, 0.7551], ["Si", 0.9334, 0.3952, 0.4381], ["O", 0.5536, 0.3598, 0.9763], ["O", 0.419, 0.9611, 0.6693], ["O", 0.8795, 0.887, 0.1908], ["O", 0.9191, 0.901, 0.5629], ["Si", 0.365, 0.7573, 0.2804], ["O", 0.2344, 0.5138, 0.6887], ["O", 0.4031, 0.89, 0.2514], ["Si", 0.0444, 0.0699, 0.8613], ["O", 0.6514, 0.6521, 0.3514], ["O", 0.1009, 0.0202, 0.5374], ["O", 0.3505, 0.0793, 0.0071], ["O", 0.6662, 0.998, 0.6135], ["Si", 0.7805, 0.7528, 0.8788], ["O", 0.4096, 0.4826, 0.0918], ["O", 0.2401, 0.5879, 0.4916], ["Mg", 0.1344, 0.6553, 0.3739], ["O", 0.8568, 0.6456, 0.8653], ["O", 0.8379, 0.3031, 0.4788], ["Si", 0.4249, 0.3687, 0.0197], ["O", 0.7959, 0.6736, 0.1846], ["O", 0.1745, 0.1886, 0.4153], ["O", 0.8473, 0.4698, 0.7281], ["Si", 0.9052, 0.0001, 0.2629], ["O", 0.7955, 0.0558, 0.321], ["Si", 0.3632, 0.858, 0.7436], ["Si", 0.0223, 0.3577, 0.9816], ["O", 0.3976, 0.2643, 0.102], ["O", 0.9017, 0.1115, 0.4904], ["O", 0.0454, 0.7169, 0.5019]]}, "structure_after_r2scan": {"lattice_angstrom": [[12.016, 0.065, 0.062], [0.065, 11.972, -0.061], [0.062, -0.061, 11.786]], "sites_fractional": [["O", 0.6754, 0.1588, 0.4624], ["Si", 0.8042, 0.1731, 0.4114], ["Si", 0.9781, 0.9995, 0.4928], ["Mg", 0.574, 0.1472, 0.3161], ["Si", 0.4081, 0.1354, 0.1223], ["O", 0.9438, 0.4587, 0.936], ["O", 0.7929, 0.2482, 0.2831], ["O", 0.7205, 0.3331, 0.1015], ["O", 0.7399, 0.2569, 0.8998], ["Si", 0.7802, 0.8047, 0.1531], ["O", 0.5822, 0.303, 0.2825], ["Si", 0.6983, 0.3425, 0.2389], ["O", 0.7967, 0.0559, 0.9743], ["O", 0.7116, 0.2142, 0.6794], ["Si", 0.4768, 0.6022, 0.0906], ["Si", 0.5712, 0.7206, 0.4369], ["O", 0.3329, 0.3575, 0.918], ["Mg", 0.1717, 0.6724, 0.6184], ["O", 0.889, 0.5101, 0.4775], ["Si", 0.2957, 0.4896, 0.5659], ["O", 0.2634, 0.986, 0.4032], ["O", 0.9629, 0.373, 0.2995], ["O", 0.66, 0.4715, 0.5986], ["O", 0.5281, 0.0855, 0.1566], ["O", 0.5091, 0.1412, 0.6082], ["O", 0.6282, 0.8366, 0.4717], ["Si", 0.6466, 0.1321, 0.6026], ["O", 0.266, 0.7956, 0.6768], ["Si", 0.0747, 0.4344, 0.2397], ["O", 0.4307, 0.4845, 0.5824], ["O", 0.1774, 0.3713, 0.3039], ["O", 0.5628, 0.6567, 0.557], ["Si", 0.5462, 0.5389, 0.622], ["O", 0.7385, 0.4698, 0.2661], ["O", 0.8094, 0.8213, 0.0066], ["O", 0.3284, 0.1035, 0.231], ["O", 0.9908, 0.9531, 0.3635], ["O", 0.4762, 0.039, 0.3908], ["Mg", 0.2643, 0.1982, 0.911], ["Si", 0.8561, 0.939, 0.9364], ["O", 0.9258, 0.2514, 0.0125], ["O", 0.9316, 0.1405, 0.8289], ["Si", 0.2078, 0.0794, 0.4869], ["Si", 0.1704, 0.3229, 0.4325], ["Si", 0.8434, 0.5069, 0.8586], ["O", 0.4642, 0.7766, 0.7757], ["Mg", 0.7654, 0.3512, 0.6337], ["Mg", 0.1438, 0.8676, 0.7673], ["Si", 0.6806, 0.3579, 0.9741], ["O", 0.6028, 0.5822, 0.1352], ["O", 0.4149, 0.6901, 0.1723], ["O", 0.0532, 0.3602, 0.4929], ["O", 0.0584, 0.373, 0.1127], ["Mg", 0.7977, 0.5694, 0.5939], ["O", 0.5374, 0.5716, 0.7576], ["O", 0.1221, 0.1216, 0.9601], ["Si", 0.6953, 0.5934, 0.2338], ["Mg", 0.5289, 0.9197, 0.1346], ["O", 0.2183, 0.9129, 0.0555], ["O", 0.8355, 0.7242, 0.6149], ["O", 0.04, 0.7589, 0.7122], ["O", 0.6537, 0.732, 0.8606], ["Mg", 0.9325, 0.244, 0.1854], ["Mg", 0.7527, 0.8672, 0.5781], ["O", 0.4478, 0.7386, 0.3884], ["Si", 0.3285, 0.9398, 0.9864], ["Si", 0.3931, 0.1026, 0.6699], ["O", 0.6609, 0.8504, 0.1752], ["O", 0.2687, 0.3656, 0.5135], ["O", 0.2947, 0.1179, 0.5794], ["O", 0.446, 0.8846, 0.0059], ["O", 0.2397, 0.7516, 0.3054], ["O", 0.9883, 0.9591, 0.9445], ["Si", 0.9645, 0.7673, 0.5993], ["O", 0.8204, 0.8727, 0.8193], ["Si", 0.3671, 0.0067, 0.3194], ["Mg", 0.227, 0.4247, 0.8199], ["O", 0.1158, 0.3327, 0.8917], ["O", 0.4799, 0.6445, 0.9604], ["O", 0.9796, 0.0816, 0.1839], ["O", 0.7282, 0.474, 0.9244], ["O", 0.2977, 0.914, 0.8494], ["Si", 0.5303, 0.6793, 0.8402], ["O", 0.3581, 0.1546, 0.786], ["Mg", 0.1008, 0.0138, 0.0853], ["Mg", 0.5304, 0.9586, 0.5253], ["O", 0.0754, 0.5632, 0.2524], ["Si", 0.8432, 0.178, 0.9265], ["O", 0.1021, 0.0169, 0.7576], ["Si", 0.9325, 0.3927, 0.4385], ["O", 0.5486, 0.3569, 0.9625], ["O", 0.4189, 0.9604, 0.6643], ["O", 0.8811, 0.8839, 0.1915], ["O", 0.9216, 0.9006, 0.5685], ["Si", 0.3655, 0.7612, 0.2803], ["O", 0.2352, 0.5157, 0.6899], ["O", 0.3999, 0.893, 0.2474], ["Si", 0.0447, 0.0689, 0.8635], ["O", 0.6486, 0.6496, 0.3491], ["O", 0.0993, 0.0227, 0.5403], ["O", 0.3494, 0.081, 0.0088], ["O", 0.6675, 0.9997, 0.6138], ["Si", 0.7809, 0.7539, 0.8771], ["O", 0.4124, 0.4844, 0.0874], ["O", 0.2426, 0.5862, 0.4897], ["Mg", 0.1374, 0.6542, 0.373], ["O", 0.855, 0.6442, 0.8688], ["O", 0.8387, 0.3003, 0.4774], ["Si", 0.4235, 0.369, 0.0154], ["O", 0.7943, 0.6733, 0.1813], ["O", 0.1721, 0.1886, 0.4167], ["O", 0.8443, 0.4693, 0.7284], ["Si", 0.9096, 0.9961, 0.2641], ["O", 0.8005, 0.0552, 0.3202], ["Si", 0.3649, 0.8582, 0.7401], ["Si", 0.0183, 0.3554, 0.9807], ["O", 0.4006, 0.2673, 0.1023], ["O", 0.8989, 0.109, 0.4934], ["O", 0.0463, 0.715, 0.5042]]}, "run_times": ["r²SCAN and HSE06 on the channel's crystal in our DFT code (8 atoms): 40 s on 16 vCPUs (AMD EPYC).", "melt, quench and vibrations of the glass with PET-MAD, 6 runs (119 atoms): 2,478 to 2,575 s each on 4 vCPUs (AMD EPYC).", "r²SCAN relaxation of the glass in our DFT code, 6 runs (119 atoms): 84 to 289 s each on 16 vCPUs (AMD EPYC).", "levels of the glass in our DFT code, once with HSE06 and twice with dielectric-dependent PBE0, 6 runs (119 atoms): 257 to 471 s each on 16 vCPUs (AMD EPYC, Intel Xeon).", "melt and quench of the insulator on the channel with PET-MAD, 10 runs (239 atoms): 712 to 1,628 s each on 16 vCPUs (AMD EPYC, Intel Xeon).", "r²SCAN relaxation of the stack in our DFT code, 10 runs (239 atoms): 138 to 617 s each on 16 vCPUs (AMD EPYC, Intel Xeon)."]}